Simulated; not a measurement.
{"formula": "TaCrP", "space_group": "P-62m", "property": "relaxed structure and formation energy", "method": {"name": "r²SCAN", "program": "dft", "known_error": "On magnetic metals in our tests, it missed measured formation enthalpies by 0.08 eV per atom and volumes by 2% on average. Its competing phases and elements may have used any of our builds. Put on one zero, their energies agreed within 0.13 meV per atom in nine of ten, but about one magnetic run in fifty ended in another state."}, "notes": ["A learned potential took the relaxation's first steps, and DFT finished it. No distortion of lower symmetry was looked for, except any that an order of spins or orbitals brings, so the crystal may be unstable against one.", "The values with spin–orbit coupling rest on a further run, with no atom moved and the spins started along c. All the others leave it out.", "The hull is built from a list of measured and predicted phases of these elements, in the same method. Most of those were relaxed by a learned potential and then loosely by DFT, which in a few left the potential's cell as it was.", "In our tests the cohesive energies of 22 transition metals missed by 0.4 eV per atom on average, and a compound carries its elements' errors in proportion.", "The states at the Fermi level are averaged over about 0.1 eV.", "A label such as P1 counts that element's sites, in the structure's order.", "The formation energy is relative to bcc Ta, antiferromagnetic bcc Cr and black P (measured enthalpies usually start from red P or else from white P, which lies higher).", "r²SCAN puts the magnetic metals Cr, Fe and Co too low in energy beside many of their compounds, so one that has been made can seem unstable, most of all where that element is among its competing phases. In our tests, the formation energies of CoSb, Co₂P, Zr₂Co, HfCo₂, FeGe, FeSi and Cr₃Si lay about 0.1 to 0.2 eV per atom above measured ones, but those of Pt's alloys with Cr or Fe (CrPt₃, FePt, FePt₃ and Fe₃Pt) lay about as far below.", "r²SCAN can give a metal moments that are too large, or that the real one lacks, and can choose the wrong order."], "caution": "Some of these results are doubtful; see the notes after them.", "structure": {"cell": {"a": 6.333, "c": 3.474}, "sites": [["Ta", "3f", 0.4107, 0, 0], ["Cr", "3g", 0.7535, 0, 0.5], ["P", "1a", 0, 0, 0], ["P", "2d", "1/3", "2/3", 0.5]], "relaxed_in": "r²SCAN", "before_relaxation": {"source": "a calculated one from the Open Quantum Materials Database", "space_group": "P-62m", "cell": {"a": 6.41, "c": 3.381}, "sites": [["Ta", "3f", 0.4072, 0, 0], ["Cr", "3g", 0.752, 0, 0.5], ["P", "1a", 0, 0, 0], ["P", "2d", "1/3", "2/3", 0.5]]}}, "values": {"formation_energy_eV_per_atom": -0.667, "energy_above_hull_meV_per_atom": 24, "cohesive_energy_eV_per_atom": 5.61, "band_gap_eV": 0.0, "states_at_fermi_level_per_eV_per_atom": 0.48, "unenhanced_sommerfeld_coefficient_mJ_per_K2_per_mol_of_atoms": 1.14, "density_g_per_cm3": 10.9, "volume_Å3_per_atom": 13.41, "magnetic_order": "antiferromagnetic", "kind_of_order_is_decided_in_this_method": true, "net_moment_μB_per_formula_unit": 0.0, "formation_energy_with_spin_orbit_eV_per_atom": -0.665, "band_gap_with_spin_orbit_eV": 0.0, "states_at_fermi_level_with_spin_orbit_per_eV_per_atom": 0.49, "dimensions_of_bonding": 3, "is_polar": false, "nearest_neighbours_Å": {"Cr–P": 2.34, "Ta–P": 2.58}, "neighbours": {"Ta": "5 P (4 at 2.58 and 1 at 2.60 Å), 6 Cr (2 at 2.78 and 4 at 2.86 Å) and 4 Ta at 3.31 Å", "Cr": "4 P (2 at 2.34 and 2 at 2.43 Å), 2 Cr at 2.70 Å and 6 Ta (2 at 2.78 and 4 at 2.86 Å) [CrP₄ tetrahedron, angles 96 to 116°]", "P1": "6 Cr at 2.34 Å and 3 Ta at 2.60 Å [PCr₆Ta₃ tricapped trigonal prism]", "P2": "3 Cr at 2.43 Å and 6 Ta at 2.58 Å [PCr₃Ta₆ tricapped trigonal prism]"}, "lowest_mixture_of_other_formulas": [{"formula": "TaP", "space_group": "I4_1md", "share_of_atoms": 0.667, "formation_energy_eV_per_atom": -1.028, "structure_is_from": "the Materials Project"}, {"formula": "Cr", "share_of_atoms": 0.333}], "energy_above_that_mixture_meV_per_atom": 18}, "notes_on_the_results": {"notes": ["Through its 5 P, Ta shares edges with 6 Ta and 6 Cr, and corners with 10 Ta (Ta–P–Ta 120 to 137°) and 6 Cr. Through its 4 P, Cr shares edges with 6 Ta and 2 Cr, and corners with 6 Ta and 10 Cr (Cr–P–Cr 96 to 141°).", "The crystal lies 24 meV per atom above another structure of this formula, one from the Materials Project in space group Pnma. That structure has a formation energy of −0.691 eV per atom and 13.4 Å³ per atom, and is listed with 12 atoms in its primitive cell. On its own mesh of k-points, that structure's gap is zero in r²SCAN (a full calculation may find another magnetic order, and a gap that differs by about 1 eV). The Materials Project or the COD lists a sample in that space group.", "The relaxed crystal is itself among the listed phases, one from OQMD.", "In its magnetic order, a distortion strains the crystal by up to 0.2% and shifts atoms by up to 0.02 Å, which is averaged out in the structure that is given."]}, "run_times": {"relaxation_and_ground_state": ["The learned potential PET-OMat, first guess at the structure, which DFT may not use (9 atoms): 8 s on 4 vCPUs (Intel Xeon).", "r²SCAN single point, 15 runs: from 11 s (9 atoms, 112 k-points, spin-polarised) to 62 s (18 atoms, 6×6×6 k-mesh, spin-polarised, light settings) on 4 vCPUs (AMD EPYC), summing to 6.0 min.", "r²SCAN single point, 15 runs (spin-polarised): from 7 s (18 atoms, 6×6×6 k-mesh, light settings) to 97 s (18 atoms, 336 k-points) on 16 vCPUs, summing to 8.2 min.", "r²SCAN relaxation, 11 runs (spin-polarised): from 19 s (9 atoms, 396 k-points, 10 steps) to 42 s (18 atoms, 180 k-points, 7 steps) on 16 vCPUs, summing to 5.5 min.", "r²SCAN single point, 3 runs (18 atoms, spin-polarised, light settings): from 20 s (294 k-points) to 3.7 min (216 k-points) on 16 vCPUs (AMD EPYC), summing to 6.7 min.", "r²SCAN single point with band energies (18 atoms, 336 k-points, bands at 195 k-points, spin-polarised): 57 s on 16 vCPUs (AMD EPYC).", "r²SCAN single point with density of states (18 atoms, 72 k-points, 576-point k-mesh for the density of states, spin-polarised): 33 s on 16 vCPUs (AMD EPYC).", "r²SCAN+SOC single point with density of states (18 atoms, 72 k-points, 576-point k-mesh for the density of states): 56 s on 16 vCPUs (AMD EPYC).", "Together these used 6.5 vCPU-hours."]}}